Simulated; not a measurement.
{"formula": "LaNi2Pt", "space_group": "R-3m", "property": "magnetocrystalline anisotropy and orbital moments", "method": {"name": "r²SCAN with spin–orbit coupling, in the projected form, by second variation, summed by tetrahedra, without the spins' canting", "program": "dft", "known_error": "On 20 ferromagnetic metals in our tests, given their measured structures and orders, it had the measured easy direction for 16 and the anisotropy constant within a factor of two for 10, but another order can reverse its sign. r²SCAN has no unique form for spins that can tilt. On 60 random magnets with small cells, in the DFT code but with smearing, older PAW data and coarser k-meshes, the spin–orbit part in its multicollinear form, which we trust less, differed from the projected form's by a median of 21%, and had the other sign for 6."}, "notes": ["With so heavy an element, second variation can be a third off a self-consistent result.", "The anisotropy is for 0 K, and includes the dipolar energy. We haven't tested the orbital moments against measurements.", "An element's sites are numbered as they come in the structure."], "caution": "Some of these results are doubtful; see the notes after them.", "structure": {"cell": {"a": 5.184, "c": 25.697}, "sites": [["La", "3a", 0, 0, 0], ["La", "6c", 0, 0, 0.1369], ["Ni", "18h", 0.1649, 0.8351, 0.2511], ["Pt", "3b", 0, 0, 0.5], ["Pt", "6c", 0, 0, 0.3327]], "relaxed_in": "r²SCAN", "starting_structure": "a calculated one from the Open Quantum Materials Database"}, "values": {"anisotropy_constant_MJ_per_m3": 0.075, "anisotropy_energy_meV_per_magnetic_atom": 0.016, "easy_axis": "c", "direction_is_clear_of_the_k_point_error": false, "spin_magnetisation_T": 0.08, "orbital_moments_μB": {"spins along c": {"La1": -0.004, "La2": -0.006, "Ni": 0.019, "Pt1": 0.009, "Pt2": 0.013}, "spins along a": {"La1": 0.0, "La2": -0.007, "Ni": 0.012, "Pt1": 0.01, "Pt2": 0.031}}}, "ground_state": {"method": "r²SCAN", "program": "dft", "energy_above_hull_meV_per_atom": 112, "magnetic_order": "ferromagnetic"}, "notes_on_the_results": {"notes": ["Spin–orbit coupling is added to the collinear state by second variation. In r²SCAN the spin moments within atomic spheres are La2 −0.05, Ni 0.28, Pt2 0.08 μB.", "The easy axis comes out as c. Spins at right angles to it, along a, cost 0.016 meV per magnetic atom more, so K = 0.075 MJ/m³, to within about 0.212 from the k-points and how they are summed. K is too near its error, so which direction is easier isn't settled.", "In meV per magnetic atom, the energy along a less that along c is made of +0.104 from spin–orbit coupling in second variation with smearing, −0.088 from removing the smearing and +0.000 from the dipolar fields between the atoms (without a sample's shape). Half the change in each element's spin–orbit energy is La +0.000, Ni +0.023, Pt +0.077. That splits what two elements cause together equally between them, and would add up to the first part if second order were exact. The shares leave out what removing the smearing adds, so they are at best a rough guide to which element causes the anisotropy.", "Orbital moments are means over a site's atoms, projected on orthogonalised (Löwdin) atomic orbitals, in second variation, and positive where parallel to the atom's spin.", "The anisotropy field 2|K|/M would be 2.36 T and the hardness 3.84, but no field, magnetic hardness or energy product is given as a value, since K's sign isn't settled.", "The dipolar part is summed over the spin density of the run without spin–orbit coupling. It leaves out each atom's field on itself, taking an atom to be all the points that lie nearest to it.", "In its projected form, r²SCAN sees the spin density only along the direction that is being tested, so a tilt of the spins away from that direction has no exchange field. Symmetry lets the spins cant when they lie along some of these directions. The projected form leaves out the energy of that canting, which can exceed the whole anisotropy, and reverse its sign.", "The finest k-mesh has 5,292 points. The directions' energies are summed on it by tetrahedra, which have no smearing but converge more slowly with the k-mesh. The density, the spin and orbital moments and the elements' shares have a Gaussian smearing of 0.1 eV. The PAW data and the cutoff, of 627 eV, are the defaults of the DFT code.", "The remaining notes are on the crystal's structure and ground state.", "DFT often gives a metal weak moments that the real one lacks, so this one's may not be real."]}, "run_times": {"this_property": ["r²SCAN single point (12 atoms, 196 k-points, spin-polarised): 49 s on 4 vCPUs (Intel Xeon).", "NumPy and SciPy, dipolar sum over the spin density: 10 s on 4 vCPUs (Intel Xeon).", "r²SCAN single point with force-theorem magnetic anisotropy, continued from the converged state, 2 runs (12 atoms, 196 k-points, spin-polarised): 7.4 min (1,568-point k-mesh for the non-self-consistent bands) and 17 min (5,292-point k-mesh for the non-self-consistent bands) on 4 vCPUs (Intel Xeon).", "Together these used 1.7 vCPU-hours."]}}